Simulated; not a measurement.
{"formula": "K2Y2NpO6", "space_group": "C2/m", "property": "band gap", "method": {"name": "HSE06, without phonons or spin–orbit coupling", "program": "dft", "known_error": "We have no test on such magnets, and in our tests on four magnetic dioxides of actinides HSE06 missed the measured gap by 0.3 eV on average."}, "notes": ["Whether the gap is direct is judged in the zone of the magnetic cell, which is twice as large as the crystal's primitive cell and folds its bands.", "Spin–orbit coupling, which is left out, splits a partly filled f shell, and may change this gap markedly.", "The remaining notes are on the crystal's structure and ground state.", "A partly filled 5f shell has several states in r²SCAN, and a calculation can end in one that is up to 0.1 eV per atom above the lowest, with another gap and another ranking of the magnetic orders.", "The ground state's moments on neptunium are the spins alone, without the orbital moments that spin–orbit coupling brings. The real moments on neptunium, and their order, may be quite different, or they may vanish.", "r²SCAN puts the filled 5f levels of neptunium too high and the empty ones too low, so the real gap may be much wider than r²SCAN's, as it was by 1.5 to 2 eV in our tests of three dioxides.", "r²SCAN can choose the wrong magnetic order, or give one to a crystal that really has none."], "caution": "The crystal's structure or ground state is in some doubt; see the notes after the results.", "structure": {"cell": {"a": 6.02, "b": 10.409, "c": 6.605, "beta": 107.91}, "sites": [["K", "4g", 0, 0.1702, 0], ["Y", "4h", 0, 0.3346, 0.5], ["Np", "2c", 0, 0, 0.5], ["O", "4i", 0.2631, 0, 0.3261], ["O", "8j", 0.2196, 0.1686, 0.6745]], "relaxed_in": "r²SCAN", "starting_structure": "a calculated one from the Alexandria database"}, "values": {"band_gap_eV": 3.61, "gap_type": "indirect, but nearly direct", "least_direct_gap_eV": 3.63, "band_gap_with_spin_orbit_eV": null}, "ground_state": {"method": "r²SCAN", "program": "dft", "energy_above_hull_meV_per_atom": 53, "band_gap_eV": 1.61, "band_gap_with_spin_orbit_eV": 1.47, "magnetic_order": "antiferromagnetic", "kind_of_order_is_decided_in_this_method": false}, "notes_on_the_results": {"notes": ["HSE06 with spin–orbit coupling isn't set up here for magnets. The change that the coupling makes in r²SCAN would leave a gap of 3.47 eV, but what it does to this partly filled shell there needn't hold in HSE06.", "The remaining notes are on the crystal's structure and ground state.", "Its orders lie further apart than couplings of spins could put them, mostly by their fillings of the 5f orbitals, so the order is in doubt."]}, "run_times": {"this_property": ["HSE06 single point with band energies, 2 runs (22 atoms, 18 k-points, bands at 6 k-points, spin-polarised): 13 to 29 min each on 16 vCPUs.", "PBEsol+U single point, 2 runs (22 atoms, 8 k-points, spin-polarised): 10 s to 2.2 min each on 4 vCPUs (AMD EPYC).", "PBEsol+U search for the lowest filling of the orbitals (22 atoms, 8 k-points, spin-polarised, light settings): 1.9 min on 4 vCPUs (AMD EPYC).", "Together these used 11 vCPU-hours."]}}